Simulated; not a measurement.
{"material": "amorphous Zn₆₆Al₃₄ oxide", "nominal_atomic_percent": {"Al": 15.67, "O": 53.92, "Zn": 30.41}, "how_its_cells_were_made": "The learned potential PET-MAD-S 1.6 cooled 6 melts of about 102 atoms (starting temperature 3100 to 3600 K) at 68 to 78 K/ps, with its pressure corrected to DFT's, to 45% of their starting temperature, and then to 300 K in a few ps. VASP, in r²SCAN+rVV10 without spin, then relaxed each glass's atoms and volume at 0 K. Springs kept the hot anions from pairing. So fast a quench leaves more disorder than a real glass has, and the composition may really crystallise or unmix.", "cells": 6, "density": {"method": "The volume that VASP's r²SCAN+rVV10 gave after the learned potential's quench.", "known_error": "It was 4% from the measured density (root mean square) in 45 oxide glasses and dense films.", "g_per_cm3": 4.53}, "thermal_conductivity": {"method": "Calculated by the harmonic theory of Allen and Feldman, in r²SCAN+rVV10 without spin, by our plane-wave PAW DFT code. That relaxed each cell's atoms again at its volume, to 0.003 eV/Å, and found its force constants by perturbation theory, at 500 eV and Γ. They were interpolated to 4×4×4 wavevectors, with the long-ranged forces of the Born charges. A mode's diffusivity sums its couplings to the others by the heat flux, and we gave that sum's delta function a Gaussian's standard deviation of 1.1 meV, which is four spacings of the lower half of the modes. The modes have Bose–Einstein statistics, and the structure is frozen at every temperature. Anharmonicity, the long free paths of sound waves, any electrons' heat and a film's interfaces are left out.", "known_error": "It usually reads low, and it failed its check on films. For about 55 bulk oxide glasses at room temperature, it gave a median 0.8 of the measured value, and 0.65 to 1.1 for eight in ten. About a quarter of those were measured as diffusivities, which we multiplied by our own heat capacities. For 19 oxide and nitride films the median was 0.8 too, but that range was 0.5 to 1.6, and it predicted the changes between one laboratory's films no better than assuming none. In–Zn and In–Ga–Zn oxides read 0.45 to 0.75, and no oxide of Hf or Zr could be checked. Other temperatures are nearly unchecked, and the cold values can be much lower still, as Si₃N₄'s was at 100 K.", "numerical_tests": "In tests on three to fourteen oxide cells each, other k-points, a higher cutoff or HSE06 moved the value at 300 K by under 2%. Twice the atoms moved Al₂O₃'s by 2%, and SiO₂'s by −1 ± 8%. VASP's force constants, with our own sum, agreed within 3% in two cells.", "cautions": ["Some of these results are doubtful; see the notes after them."], "at_300_k_w_per_m_k": 0.782, "its_standard_error_over_the_cells": 0.02, "by_cell_at_300_k_w_per_m_k": {"1": 0.809, "2": 0.744, "3": 0.826, "4": 0.771, "5": 0.725, "6": 0.816}, "thermal_diffusivity_at_300_k_mm2_per_s": 0.305, "by_temperature_w_per_m_k": {"100 K": 0.436, "150 K": 0.574, "200 K": 0.668, "250 K": 0.734, "300 K": 0.782, "400 K": 0.841, "500 K": 0.875, "600 K": 0.895}, "notes_on_the_results": {"cautions": ["In cells 3 and 6, the Bragg reflections are near or over our limit for a glass, so there may be some crystalline order.", "In cell 5, some interpolated modes away from Γ are imaginary, and are left out."]}}, "minimum_thermal_conductivity": {"method": "Cahill and Pohl's formula, for comparison, with the speeds of sound from Voigt's averages of VASP's r²SCAN+rVV10 elastic constants. For those a learned potential proposed how the ions follow a strain.", "known_error": "For about 75 oxides and nitrides, the value at 300 K was a median 1.0 times the measured one, and 0.7 to 1.6 for eight in ten. Such cells' Young's moduli average about a fifth under the measured ones, so the speeds are probably a tenth low.", "longitudinal_and_transverse_speeds_km_per_s": [5.67, 2.91], "at_300_k_w_per_m_k": 1.1, "at_high_temperature_w_per_m_k": 1.2}, "thermodynamics": {"method": "Our harmonic sums over the same r²SCAN+rVV10 modes of our DFT code, at constant volume.", "known_error": "They weren't checked against measurements. They leave out anharmonicity, expansion, the glass transition and the configurational entropy.", "heat_capacity_j_per_g_k": {"100 K": 0.246, "150 K": 0.357, "200 K": 0.446, "250 K": 0.514, "300 K": 0.565, "400 K": 0.633, "500 K": 0.673, "600 K": 0.697}, "vibrational_entropy_at_300_k_j_per_k_and_mole_of_atoms": 20.1, "zero_point_energy_mev_per_atom": 70.5}, "vibrations": {"method": "Our sums over the same harmonic r²SCAN+rVV10 modes and Allen–Feldman diffusivities of our DFT code, with the cells pooled. A participation ratio is 1 where all atoms share a mode's energy equally.", "known_error": "They weren't checked against measurements. In four cells of various glasses, VASP's wavenumbers agreed within about 5 cm⁻¹ (root mean square). So small a cell describes the lowest band poorly, and overstates a localised mode's participation ratio.", "columns": ["per cent of the modes", "their mean diffusivity in mm²/s", "per cent of the conductivity at 300 K", "their mean participation ratio at Γ", "per cent of the infrared intensity at Γ, by the Born charges of every cell"], "by_wavenumber_per_cm": {"0 to 100": [10.2, 0.503, 22.5, 0.24, 1.2], "100 to 200": [20.5, 0.391, 34.0, 0.33, 4.8], "200 to 300": [13.5, 0.286, 15.3, 0.39, 7.1], "300 to 400": [12.9, 0.229, 10.4, 0.35, 12.4], "400 to 500": [11.8, 0.213, 7.6, 0.29, 18.3], "500 to 600": [10.0, 0.194, 5.0, 0.22, 15.1], "600 to 700": [8.2, 0.146, 2.5, 0.16, 13.5], "700 to 800": [7.0, 0.137, 1.6, 0.13, 15.2], "800 to 900": [5.1, 0.161, 1.1, 0.1, 11.2], "900 to 1000": [0.7, 0.057, 0.0, 0.03, 1.2], "1000 to 1100": [0.1, 0.009, 0.0, 0.02, 0.1]}}, "dielectric_response": {"method": "Perturbation theory in r²SCAN+rVV10 by our DFT code, on a shifted 2×2×2 mesh, with the ions' part from the harmonic modes at Γ. One soft mode can dominate that part in a cell, so these are medians over every cell.", "known_error": "These weren't themselves checked against measurements. In 356 oxide cells both constants were a median 2% above those of a method in VASP, whose static constant erred by about 25% against measured oxides. That one was 1.6 to 1.8 times too high for five of nine films with much La or Zr, and only 0.4 to 0.6 of the four highest measured constants, those of Nb₂O₅, SrTa₂O₆, LaLuO₃ and a bismuth borate.", "electronic_dielectric_constant": 3.45, "static_dielectric_constant": 11.4, "mean_born_charges_e": {"Al": 2.68, "O": -1.93, "Zn": 2.04}}, "run_times": ["r²SCAN+rVV10 relaxation, perturbation theory with a field and Allen–Feldman sums in our DFT code, 6 runs (102 atoms): 476 to 543 s each on 16 vCPUs (AMD EPYC)."]}